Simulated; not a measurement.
{"formula": "La2Pd5Ga3", "space_group": "Ibam", "property": "relaxed structure and formation energy", "method": {"name": "r²SCAN", "program": "dft", "known_error": "On alloys and other crystals with few anions or none in our tests, it missed measured formation enthalpies by 0.05 eV per atom and volumes by 1.5% on average. Its competing phases and elements may have used any of our builds. Put on one zero, their energies agreed within 0.13 meV per atom in nine of ten, but about one magnetic run in fifty ended in another state."}, "notes": ["A learned potential took the relaxation's first steps, and DFT finished it. No distortion of lower symmetry was looked for, except any that an order of spins or orbitals brings, so the crystal may be unstable against one.", "The hull is built from a list of measured and predicted phases of these elements, in the same method. Most of those were relaxed by a learned potential and then loosely by DFT, which in a few left the potential's cell as it was.", "In our tests the cohesive energies of 22 transition metals missed by 0.4 eV per atom on average, and a compound carries its elements' errors in proportion.", "The states at the Fermi level are averaged over about 0.1 eV.", "A label such as Pd1 counts that element's sites, in the structure's order.", "The formation energy is relative to double hcp La, fcc Pd (ferromagnetic in r²SCAN, unlike the real metal; the moments lower that metal by about 10 meV per Pd atom) and α-Ga.", "Our list of phases has no other structure of this formula, so none was compared."], "structure": {"cell": {"a": 10.822, "b": 11.989, "c": 5.97}, "sites": [["La", "8j", 0.228, 0.1338, 0], ["Pd", "4a", 0, 0, 0.25], ["Pd", "8g", 0, 0.2838, 0.25], ["Pd", "8j", 0.1733, 0.4026, 0], ["Ga", "4b", 0.5, 0, 0.25], ["Ga", "8j", 0.0997, 0.8578, 0]], "relaxed_in": "r²SCAN", "before_relaxation": {"source": "a calculated one from the Alexandria database", "space_group": "Ibam", "cell": {"a": 10.92, "b": 12.134, "c": 5.952}, "sites": [["La", "8j", 0.2265, 0.135, 0], ["Pd", "4a", 0, 0, 0.25], ["Pd", "8g", 0, 0.2857, 0.25], ["Pd", "8j", 0.1752, 0.4039, 0], ["Ga", "4b", 0.5, 0, 0.25], ["Ga", "8j", 0.0996, 0.8569, 0]]}}, "values": {"formation_energy_eV_per_atom": -0.846, "energy_above_hull_meV_per_atom": 21, "cohesive_energy_eV_per_atom": 4.53, "band_gap_eV": 0.0, "states_at_fermi_level_per_eV_per_atom": 0.54, "unenhanced_sommerfeld_coefficient_mJ_per_K2_per_mol_of_atoms": 1.26, "density_g_per_cm3": 8.74, "volume_Å3_per_atom": 19.37, "magnetic_order": "none", "dimensions_of_bonding": 3, "is_polar": false, "nearest_neighbours_Å": {"Pd–Ga": 2.51, "La–Pd": 2.97}, "neighbours": {"La": "10 Pd at 2.97 to 3.45 Å and 3 Ga (1 at 3.27 and 2 at 3.29 Å)", "Pd1": "4 Ga at 2.51 Å, 2 Pd at 2.99 Å and 4 La at 3.30 Å", "Pd2": "3 Ga (2 at 2.51 and 1 at 2.59 Å), 4 Pd (2 at 2.79 and 2 at 2.99 Å) and 4 La (2 at 3.40 and 2 at 3.45 Å) [1 more Pd at 3.40 Å]", "Pd3": "3 Ga (1 at 2.51 and 2 at 2.67 Å), 2 Pd at 2.79 Å and 4 La (1 at 2.97, 2 at 3.20 and 1 at 3.28 Å)", "Ga1": "6 Pd (2 at 2.59 and 4 at 2.67 Å) and 2 Ga at 2.99 Å", "Ga2": "5 Pd at 2.51 Å and 3 La (1 at 3.27 and 2 at 3.29 Å)"}, "lowest_mixture_of_other_formulas": [{"formula": "LaPd2Ga", "space_group": "Pnma", "share_of_atoms": 0.6, "formation_energy_eV_per_atom": -0.898, "structure_is_from": "the Materials Project"}, {"formula": "LaPd6Ga4", "space_group": "P-6m2", "share_of_atoms": 0.275, "formation_energy_eV_per_atom": -0.795, "structure_is_from": "Alexandria"}, {"formula": "LaPd2Ga2", "space_group": "P4/nmm", "share_of_atoms": 0.125, "formation_energy_eV_per_atom": -0.87, "structure_is_from": "the Materials Project"}], "energy_above_that_mixture_meV_per_atom": 21}, "notes_on_the_results": {"notes": ["The relaxed crystal is itself among the listed phases, one from Alexandria.", "No lower state came from starting with parallel or opposed spins."]}, "run_times": {"relaxation_and_ground_state": ["The learned potential PET-MAD, first guess at the structure, which DFT may not use (20 atoms): 14 s on 4 vCPUs (Intel Xeon).", "r²SCAN single point, 11 runs (20 atoms): from 17 s (96 k-points, light settings) to 2.1 min (96 k-points, spin-polarised, light settings) on 4 vCPUs, summing to 11 min.", "r²SCAN relaxation, 2 runs (20 atoms): 59 s (135 k-points, 6 steps) and 2.7 min (288 k-points, 7 steps) on 4 vCPUs (Intel Xeon 6975P-C).", "r²SCAN single point with band energies (20 atoms, 144 k-points, bands at 117 k-points): 3.0 min on 4 vCPUs (Intel Xeon Platinum 8488C).", "Together these used 72 vCPU-minutes."]}}